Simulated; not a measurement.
{"formula": "Hf2Fe3Si4", "space_group": "Cmce", "property": "Bader charges", "method": {"name": "r²SCAN, with Bader's analysis of the density", "program": "our DFT code", "known_error": "In our tests on over 100 crystals, our DFT code's and VASP's mean charges of an element differed by 0.01 e in the median, and by about 0.3 e at most, in perchlorates, where our DFT code's match a calculation with all the electrons."}, "notes": ["Sites are numbered by element in the order of the structure's list, and are given only where an element's atoms differ by 0.05 e or more.", "A Bader charge is not an oxidation state: in a salt it's usually smaller, and in an alloy it also counts how the atoms share the space.", "Our own script averages the atoms' charges, and gives any maximum of the density on a bond between two like atoms of a non-metal or metalloid to those atoms.", "Electrons between the atoms, as in an electride, count as an atom's unless the density has a maximum there.", "The values leave out spin–orbit coupling.", "The remaining notes are on the crystal's structure and ground state.", "r²SCAN puts the magnetic metals Cr, Fe and Co too low in energy beside many of their compounds, so one that has been made can seem unstable, most of all where that element is among its competing phases.", "r²SCAN can give a metal moments that are too large, or that the real one lacks, and can choose the wrong order."], "structure": {"cell": {"a": 5.115, "b": 13.976, "c": 6.754}, "sites": [["Hf", "8f", 0, 0.1029, 0.3981], ["Fe", "4a", 0, 0, 0], ["Fe", "8e", 0.25, 0.2671, 0.25], ["Si", "8e", 0.25, 0.4368, 0.25], ["Si", "8f", 0, 0.1724, 0.02]], "relaxed_in": "r²SCAN", "starting_structure": "a calculated one from the Alexandria database"}, "values": {"mean_charges_e": {"Hf": 1.58, "Fe": -0.45, "Si": -0.45}, "charges_of_unlike_sites_e": {"Fe1": -0.72, "Fe2": -0.32}, "mean_basin_volumes_Å3": {"Hf": 12.9, "Fe": 12.6, "Si": 14.3}}, "ground_state": {"method": "r²SCAN", "program": "our DFT code", "energy_above_hull_meV_per_atom": 30, "magnetic_order": "ferromagnetic"}, "run_times": {"this_property": ["Our DFT code, r²SCAN single point with Bader charges (18 atoms, 420 k-points, spin-polarised): 93 s on 16 vCPUs (Intel Xeon)."]}}